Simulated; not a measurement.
{"formula": "CaLa3Au4", "space_group": "I4/mmm", "property": "orbital make-up of the electronic states", "method": {"name": "r²SCAN, with Löwdin's projections of the states", "program": "our DFT code", "known_error": "In our tests on 61 crystals, our DFT code and VASP agreed within 0.05 eV on a centre and 1 point on a share nine times in ten, but another choice of orbitals often changes a share by 10 to 60% of itself, and typically moves a centre by 0.1 eV, or by 0.3 for an early metal's d and 0.7 for a metal's p."}, "notes": ["Our DFT code projects the states on free atoms' orbitals, made orthogonal by Löwdin's method, and our own script averages over energy, so counts and shares are approximate.", "A shell's centre is the mean energy of the middle 80% of its filled states, over all its element's atoms, and its marks are the means around their 10% and 90% points. Its count includes its share of the bonds, so a formally empty shell has one too.", "Energies are from the Fermi level, and states are counted down to −12 eV, or −17 for La 5d. A shell may have gaps between its marks, so its centre is a mean and needn't be a level. Weight in a distant band can pull a mark far out, and the centre too.", "Densities of states are of both spins, and are converged to about 5%, except beside narrow peaks and in dips. Those at the Fermi level are averaged over about 0.1 eV, so beside a steep edge they take in its tail.", "The rest of the states lies in shells that aren't named, such as most elements' outer s, or in no orbital, as between the atoms. Most metals' empty p shells aren't projected on, so their neighbours' counts and shares take in part of that weight.", "The empty d shell of Ca is projected on for the shares, and not for the counts.", "The d shells of Ca and La are wide enough to take in part of the neighbours' states, so their weight in the filled states and at the Fermi level can be too high.", "The f shell of La is empty in the free atom, so its count is mixed in from other states, and its weight in the filled states and at the Fermi level depends much on the projection.", "These states are calculated without spin–orbit coupling, which would split Au 5d."], "values": {"filled_shells": {"La 5d": {"electrons_per_atom": 2.3, "centre_eV": -2.38, "lower_mark_eV": -5.3, "upper_mark_eV": -0.2}, "La 4f": {"electrons_per_atom": 0.2, "centre_eV": -2.21, "lower_mark_eV": -5.0, "upper_mark_eV": -0.1}, "Au 5d": {"electrons_per_atom": 9.6, "centre_eV": -4.78, "lower_mark_eV": -5.3, "upper_mark_eV": -4.1}}, "states_at_the_fermi_level_per_eV_per_atom": 0.71, "mean_states_per_eV_per_atom_in_ranges_from_the_fermi_level": {"−1.5 to 0 eV": 0.55, "−0.3 to 0 eV": 0.82, "0 to 0.3 eV": 0.65, "0 to 1.5 eV": 1.01}, "shares_at_the_fermi_level_percent": {"La 5d": 51, "La 4f": 7, "Au 5d": 6, "Ca 3d": 6, "the rest": 30}, "states_at_the_fermi_level_per_eV_per_atom_of_its_element": {"Ca 3d": 0.33, "La 5d": 0.96, "La 4f": 0.13, "Au 5d": 0.092}}, "structure": {"cell": {"a": 5.274, "c": 15.01}, "sites": [["Ca", "2a", 0, 0, 0], ["La", "2b", 0, 0, 0.5], ["La", "4e", 0, 0, 0.2439], ["Au", "8g", 0, 0.5, 0.124]], "relaxed_in": "r²SCAN", "starting_structure": "a calculated one from the Alexandria database"}, "ground_state": {"method": "r²SCAN", "program": "our DFT code", "energy_above_hull_meV_per_atom": 45, "magnetic_order": "none"}, "notes_on_the_results": {"notes": ["Within 1.5 eV of the Fermi level the density of states, per eV and atom and averaged over about 0.1 eV, is highest (1.94) at the upper end of that range. Within 1.5 eV of the Fermi level it is lowest (0.17) at the lower end of that range."]}, "run_times": {"this_property": ["Our DFT code, r²SCAN single point with density of states, 2 runs (8 atoms, 7×7×7 k-mesh, 13×13×13 k-mesh for the density of states): 22 to 25 s each on 16 vCPUs (AMD EPYC).", "Of these, the runs added for the analysis of the shells (methods run: r²SCAN) used 6.7 vCPU-minutes.", "Of these, the runs added for the analysis of the Fermi level (methods run: r²SCAN) used 5.9 vCPU-minutes.", "A calculation may also rest on runs that weren't added for it."]}}